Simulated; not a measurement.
{"formula": "Ge2SiAs3", "space_group": "C2/m", "property": "point defect", "of": {"defect": "As vacancy", "site": ["As", "4i", 0.3428, 0, 0.9547]}, "method": {"name": "r²SCAN+rVV10 supercell at one k-point, searched from several starting structures in PBEsol, corrected for its size, and set against HSE06's band edges", "program": "VASP 6.6.1, with our DFT code for the band edges and the permittivity, and pydefect 0.10.1 for the correction"}, "notes": ["Charges from +3 to −3 were calculated, in a supercell of 48 atoms whose images lie 9.8 Å apart. There, at one mean-value k-point, away from Γ, VASP relaxed 23 defect structures with PBEsol, and then, with r²SCAN+rVV10, the best at each charge that the defect held. A relaxation stops, often at its first step in the second functional, once it is predicted to gain under 4 meV more in the first or 8 meV in the second, and that gain is counted. One that runs out of steps may have up to 50 meV left. The size correction (after Kumagai and Oba) uses a static permittivity of 10.0 to 13.4 by axis. Of three sites it is on the one that is lowest at a charge of +1, by 0.02 and 0.43 eV in PBEsol. Its other charges were started only there, and on another site its levels may differ."], "caution": "Some of these results are doubtful; see the notes after them.", "values": {"host_band_gap_eV": 1.1, "stable_charges": [0, -1, -2], "transition_levels": [{"charges": "0/-1", "above_valence_band_eV": 0.36, "below_conduction_band_eV": 0.74}, {"charges": "-1/-2", "above_valence_band_eV": 0.83, "below_conduction_band_eV": 0.27}], "formation_energy_with_fermi_level_at_valence_band_top_eV": {"+1": 2.4, "0": 2.3, "-1": 2.66, "-2": 3.48, "-3": 4.64}, "formation_energy_with_fermi_level_in_mid_gap_eV": 2.11, "growth_for_these_energies": {"favours_the_defect": "most", "chemical_potentials_from_elements_at_0_K_eV": {"As": -0.11}, "in_equilibrium_with": ["elemental Ge", "solid GeAs from the Materials Project"]}, "opposite_growth": {"chemical_potentials_from_elements_at_0_K_eV": {"As": -0.08}, "in_equilibrium_with": ["solid GeAs from the Materials Project", "solid GeSi₂As₃ from OQMD", "solid SiAs₂ from the Materials Project"], "adds_to_formation_energy_eV": 0.03}, "unpaired_electrons": {"0": 1, "-1": null, "-2": 1}, "capture_of_a_carrier": {"charge_before": 0, "captures": "electron", "zero_phonon_line_eV": 0.74, "relaxation_energy_eV": 0.23, "mean_phonon_energy_meV": 21, "huang_rhys_factor": 11.1, "classical_barrier_to_nonradiative_capture_eV": 0.27, "emission_peak_if_radiative_eV": 0.51, "emission_width_at_300_K_eV": 0.27}}, "structure": {"cell": {"a": 16.115, "b": 3.741, "c": 9.607, "beta": 104.11}, "sites": [["Ge", "4i", 0.0685, 0, 0.0895], ["Ge", "4i", 0.2598, 0, 0.7049], ["Si", "4i", 0.371, 0, 0.5799], ["As", "4i", 0.0385, 0, 0.3313], ["As", "4i", 0.3406, 0, 0.3256], ["As", "4i", 0.3428, 0, 0.9547]], "relaxed_in": "r²SCAN+rVV10", "starting_structure": "a calculated one, made by putting other elements into a structure from the Materials Project or the Crystallography Open Database and relaxing it with the learned potential PET-OMat"}, "ground_state": {"method": "r²SCAN+rVV10", "program": "our DFT code", "energy_above_hull_meV_per_atom": 4, "magnetic_order": "none"}, "notes_on_the_results": {"notes": ["Aligned by the mean electrostatic potential, HSE06's valence-band top lies 0.11 eV below r²SCAN+rVV10's, and its conduction-band bottom 0.22 eV above r²SCAN+rVV10's, whose gap is 0.77 eV with the supercell's settings. Unless it is said below, a deep level stays put while those edges move, so its depth changes by that edge's shift.", "No positive state was found to be stable in the gap (though the crossing (+1/0) lies only 0.11 eV inside the valence band).", "At a charge of 0, with one unpaired electron and 46% of the atoms' spin on one Ge, its 3 nearest Ge (at first 2.45 Å away) move by up to 0.2 Å inwards. At a charge of −1, its 3 nearest Ge (at first 2.45 Å away) move by 0.1 to 0.5 Å inwards, and 3 atoms have between them formed 2 Ge–Ge bonds of 2.78 to 2.85 Å. At a charge of −2, with one unpaired electron and 64% of the atoms' spin on two Ge and two As, its 3 nearest Ge (at first 2.45 Å away) move about 0.3 Å inwards.", "These energies put the crystal 4 meV per atom above its competing phases of other formulas, which is within the functional's error, so it is taken as level with them, which narrows the chemical potentials' range or fixes them.", "At a charge of 0 the defect can capture an electron from the conduction-band bottom, which frees 0.74 eV. The atoms then move, by 5.4 amu^½ Å in mass-weighted distance, and give 0.23 eV to phonons, so the emission peaks at 0.51 eV. By the forces that set off that motion, the phonons' mean energy is 21 meV, and so the Huang–Rhys factor is 11. That makes the band 0.17 eV wide at half its height in the cold, and 0.27 eV at 300 K. The two states' parabolas cross 0.27 eV up, which is the classical barrier to capture without light. Any error in HSE06's gap passes into these energies. Stiff modes rule the phonons' mean energy, so the Huang–Rhys factor is a lower bound. In our tests in GaN, this method's emission peaks were 0.15 to 0.9 eV too low.", "The spin isn't settled, since with two unpaired electrons the charge of −1 lies only about 0.09 eV higher than with none. That near the conduction-band bottom, and at so high a charge, (−1/−2) may not lie in the gap at all, given the error of the correction for the cell's size.", "The size correction reaches 1.7 eV, so the energy at a charge of −3 is less sure. Each charge's spin was chosen at a k-point that splits degenerate levels, and in PBEsol unless another came close there, so a higher one may be the true one.", "The remaining notes are on the crystal's structure and ground state.", "At its size, the gap in r²SCAN+rVV10 is typically 20 to 40% too narrow, by our tests, and can be under half the real one."], "on_the_method": {"known_error": "This sort of defect wasn't checked systematically, but donors' levels deeper than 0.1 eV were 0.4 eV from measured ones on average, and anion vacancies' 0.6 eV; formation energies were 0.5 eV off for Schottky and Frenkel pairs, nearly all in halides, and a like calculation of neutral oxygen vacancies was 0.8 eV off."}}, "run_times": {"this_property": ["Our DFT code, r²SCAN single point, 2 runs (12 atoms): 9 s (36 k-points) and 20 s (144 k-points) on 4 vCPUs (AMD EPYC).", "Our DFT code, r²SCAN single point with band energies (12 atoms, 96 k-points, bands at 140 k-points): 13 s on 16 vCPUs (AMD EPYC).", "Our DFT code, r²SCAN single point with band energies, 2 runs (12 atoms, 96 k-points): 17 s (bands at 14 k-points) and 18 s (bands at 15 k-points) on 4 vCPUs (AMD EPYC).", "Our DFT code, HSE06 single point with band energies (12 atoms, 60 k-points, bands at 6 k-points): 4.5 min on 16 vCPUs (Intel Xeon).", "Our DFT code, r²SCAN single point with band energies (12 atoms, 81 k-points, bands at 4 k-points): 16 s on 4 vCPUs (Intel Xeon).", "Our DFT code, r²SCAN DFPT Γ-point phonons, permittivity and Born charges with their ground state (12 atoms, 96 k-points, 432-point k-mesh for the density and further k-points of its own for the field's response): 5.2 min on 16 vCPUs (Intel Xeon).", "pydefect, finite-size charge corrections, 27 runs: 2 to 4 s each on 4 vCPUs, summing to 60 s.", "Its runs, timed or not, include those on the perfect crystal, and any on an element, but not those behind its hull of competing phases."]}}